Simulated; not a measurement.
{"step": "CH3CNCH2* → CH3CNCH* + H*", "face": "δ-Ni₂Si(100)", "about": "Part of a network of reactions for the thermal atomic layer deposition of Ni2Si on itself. The slab was cut from the crystal at rev-vdW-DF2's lattice (a = 5.016, b = 3.715, c = 7.040 Å), and is 6.9 Å thick, with its lowest 44% of atoms held and Ni outermost. In rev-vdW-DF2 it had the lowest surface energy, by only 1 to 3%, of 57 endings of 9 low-index faces that aren't polar, each in its smallest cell, at chemical potentials midway between those of the film's equilibria with its two neighbouring solids. In rev-vdW-DF2's tests of this slab with Cl, CO and an adatom, a finer k-mesh than the energies' moved an energy of adsorption by up to 0.007 eV (0.5%), a wider cell (where the site was the same) by 0.009 eV (0.7%), and more held layers by 0.07 eV (5.0%), where the percentages are of those energies' mean size. The film is taken to be this form of the crystal, though it may grow in another, or be amorphous.", "method": "Plane-wave PAW DFT in our DFT code. rev-vdW-DF2 made the structures and vibrations, from starts that learned potentials proposed, and r²SCAN+rVV10, optB88-vdW and RPBE are single points on those structures. optB88-vdW is close kin to rev-vdW-DF2, so their agreement shows little, and RPBE has no dispersion, so it binds large fragments too weakly. A star marks what is adsorbed. Each fragment is alone in its cell on a clean face, where a film that grows is crowded and rough. Energies are electronic, with no zero-point energy unless they say so. The slab is Ni48Si24, with its lowest 32 atoms held, in a cell of 1.05 nm² by 25 Å, with a dipole correction. Its k-mesh is 2×2 shifted for structures and 3×3 for energies, which are extrapolated from a Gaussian smearing of 0.2 eV. Each energy had a search for lower electronic states. rev-vdW-DF2's also tested for a magnet, and the other methods have spin only where it found one. Wavenumbers are with the slab held still, so by the reduced mass the stretch of a bond to one of its atoms is too low, by up to about half where that atom is much the lighter. Reactants and products are each at their lowest found, and apart, from runs that aren't among those timed here. Atoms count as bonded within 1.22 times the sum of their covalent radii plus 0.1 Å, and hollows of different stacking aren't told apart.", "search": "The learned potential PET-MAD began 18 scans and 40 guesses with the bonds half made, and refined the lowest, which it also tried at 24 other places. Another learned potential climbed from 32 copies of the lowest tops. DFT tried 4 of the lowest paths, and a lower one may exist. Moves between sites and conformers are taken to be faster than the step. One calculator jumped between all these structures, which is the likely cause of any warning on its trajectory's energy.", "known_errors": ["Against 15 barriers of small molecules on Ru, Rh, Ir and NiAl, derived from measurements (three are those of functionals that match molecular beams, one of them RPBE), the mean absolute error was 0.41 eV (46% of the mean size) in rev-vdW-DF2, 0.50 (55%) in r²SCAN+rVV10, 0.35 (39%) in optB88-vdW and 0.16 (18%) in RPBE. On average rev-vdW-DF2 put the 7 from the gas 0.56 eV (77%) too low, the 5 splittings on the surface 0.29 eV (31%) too low and the 3 recombinations 0.28 eV (22%) too high. In rev-vdW-DF2, 29 differences between them of over 0.2 eV (0.87 on average) were 58% off, and 86% had the right sign. So rev-vdW-DF2 missed our pass mark (0.2 eV and 25%, with differences under 50% off and 85% right in sign). RPBE met it. Trends between faces are barely tested. No measured case had a halogen, a precursor or a large ligand, or was on Mo or a silicide.", "A random 162 steps were searched again on PET-MAD alone, about three times as hard and from another seed. In rev-vdW-DF2 its top was over 0.1 eV lower (about 14% of a typical barrier) in 24, and that much higher in 11. Only 10 of the lower ones were converged saddles that lead to the products, and those were at most 0.5 eV lower.", "As a test of the program alone, VASP made r²SCAN+rVV10 single points on the same structures for 1099 steps of smaller fragments without spin. Its barriers differed from our DFT code's by a mean 0.004 eV (0.6% of their mean size), and by at most 0.03."], "outcome": "The top is a saddle that was converged on DFT's forces, with a negative curvature along its mode. DFT relaxations from its two sides gave the structures before and after it. Those could stop at 0.05 eV/Å, so either may be a shelf and no true minimum.", "top_above_the_reactants_eV": {"rev-vdW-DF2": 0.84, "r²SCAN+rVV10": 0.89, "optB88-vdW": 0.86, "RPBE": 0.87, "range": "0.05 eV, 6% of their mean size (0.05 eV without RPBE)"}, "reaction_energy_eV": {"rev-vdW-DF2": 0.44, "r²SCAN+rVV10": 0.5, "optB88-vdW": 0.44, "RPBE": 0.42, "range": "0.08 eV, 18% of their mean size (0.06 eV without RPBE)", "signs": "agree"}, "rates": {"about": "By transition-state theory, at kT/h over the highest in free energy of the top and the two sides, with no tunnelling, diffusion or count of equivalent paths. Where two fragments meet, a constant is per site, and is to be multiplied by both coverages. The adsorbate's atoms vibrate harmonically on a rigid slab, with imaginary modes and those under 50 cm⁻¹ raised to that, which understates the entropy of what is loosely bound.", "°C": [200, 300, 400], "forward": {"rev-vdW-DF2_zero_point_change_to_the_top_eV": -0.16, "rev-vdW-DF2_prefactor_over_the_top_at_300_°C_per_s": "7.9e+12", "log10_rate_constant_per_s": {"rev-vdW-DF2": [5.5, 6.9, 7.8], "r²SCAN+rVV10": [5.1, 6.5, 7.5], "optB88-vdW": [5.3, 6.7, 7.7], "RPBE": [5.3, 6.7, 7.6], "range": [0.4, 0.4, 0.3], "range_without_RPBE": [0.4, 0.4, 0.3]}}, "backward": {"rev-vdW-DF2_zero_point_change_to_the_top_eV": -0.01, "rev-vdW-DF2_prefactor_over_the_top_at_300_°C_per_s": "6.5e+12", "log10_rate_constant_per_s": {"rev-vdW-DF2": [8.6, 9.4, 9.9], "r²SCAN+rVV10": [8.8, 9.5, 10.1], "optB88-vdW": [8.4, 9.2, 9.8], "RPBE": [8.2, 9.0, 9.6], "range": [0.6, 0.5, 0.5], "range_without_RPBE": [0.4, 0.3, 0.3]}}}, "in_rev-vdW-DF2": {"apart": {"CH3CNCH2*": "C to 1 Ni (×2); N to 1 Ni", "CH3CNCH*": "C to 1 Ni (×2)", "H*": "H to 2 Ni"}, "along_the_path": {"before": {"eV_against_the_top_on_the_structures_mesh": -0.77, "parting_C1–H3_Å": 1.1, "bonded": "C to 1 Ni (×2)"}, "top": {"eV_against_the_top_on_the_structures_mesh": 0.0, "parting_C1–H3_Å": 1.81, "bonded": "C to 1 Ni (×2); H to 1 Ni"}, "after": {"eV_against_the_top_on_the_structures_mesh": -0.21, "parting_C1–H3_Å": 2.52, "bonded": "C to 1 Ni (×2); H to 1 Ni and 1 Si"}}, "at_the_top": {"bonds_to_the_slab_Å": {"C1–Ni(s)": [1.89], "H3–Ni(s)": [1.5], "C5–Ni(s)": [1.88]}, "own_bonds_Å": {"C1–H2": 1.1, "C1–N4": 1.28, "N4–C5": 1.29, "C5–C6": 1.51, "C6–H7": 1.1, "C6–H8": 1.11, "C6–H9": 1.1}, "bader_charge_e": -0.25, "bader_charges_e": {"C1": 0.5, "H2": 0.07, "H3": -0.07, "N4": -1.33, "C5": 0.47, "C6": 0.02, "H7": 0.03, "H8": 0.03, "H9": 0.03}, "work_function_eV": {"clean": 4.95, "with_it": 4.51}, "d_band_centre_of_the_bonded_atoms_when_clean_eV": -1.34, "largest_move_of_a_slab_atom_Å": 0.22, "wavenumbers_cm-1": "659i 64 89 99 174 212 235 360 390 447 497 568 741 917 937 1051 1160 1271 1323 1403 1427 1603 1851 2910 2987 2992 3038", "structure_Å": "C1 0.00 0.00 1.77; H2 0.90 0.11 2.39; H3 -0.37 -1.70 1.27; N4 -1.07 0.56 2.20; C5 -2.23 0.99 1.80; C6 -3.40 0.81 2.73; H7 -3.09 0.89 3.79; H8 -3.81 -0.20 2.58; H9 -4.20 1.53 2.51; Ni(s) 0.19 -0.91 0.12; Ni(s) -2.50 1.66 0.07"}}, "run_times": ["a search for a fragment's poses with the learned potential PET-MAD (81 atoms): 456 s on 16 vCPUs (AMD EPYC).", "a search for a step's saddles with the learned potential PET-MAD (81 atoms): 462 s on 16 vCPUs (AMD EPYC).", "rev-vdW-DF2 search for a saddle and its ends in our DFT code, with the learned potential PET-MAD choosing the steps, 2 runs (81 atoms): 913 to 1,364 s each on 16 vCPUs (AMD EPYC, Intel Xeon).", "rev-vdW-DF2 relaxation of a slab in our DFT code (72 atoms): 23 s on 16 vCPUs (AMD EPYC).", "rev-vdW-DF2 single point on a slab in our DFT code, with a search for lower electronic states, 3 runs (72 to 81 atoms): 17 to 959 s each on 16 vCPUs (AMD EPYC, Intel Xeon).", "r²SCAN+rVV10 single point on a slab in our DFT code, with a search for lower electronic states, 2 runs (72 to 81 atoms): 100 to 263 s each on 16 vCPUs (AMD EPYC).", "optB88-vdW single point on a slab in our DFT code, with a search for lower electronic states, 2 runs (72 to 81 atoms): 37 to 58 s each on 16 vCPUs (AMD EPYC).", "RPBE single point on a slab in our DFT code, with a search for lower electronic states, 2 runs (72 to 81 atoms): 30 to 56 s each on 16 vCPUs (AMD EPYC).", "searches for saddles and their ends with a learned potential, and not DFT (81 atoms): 10 s on one shared H100.", "rev-vdW-DF2 force constants of an adsorbate by finite differences in our DFT code, 2 runs (81 atoms): 522 to 701 s each on 16 vCPUs (AMD EPYC, Intel Xeon)."]}